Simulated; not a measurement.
{"formula": "KTaMoO6", "space_group": "P3", "property": "effective masses", "method": {"name": "r²SCAN without spin–orbit coupling or phonons, as the bare bands' conductivity masses, averaged over each edge's carriers at 300 K", "program": "The DFT code and BoltzTraP2 26.3.1"}, "notes": ["A carrier's mass is the harmonic mean over directions.", "The distance to the next band is the least at one k-point, among the states within 0.1 eV of the edge.", "Spin–orbit coupling on its heavy atoms can change the masses markedly.", "Coordinates of k are in the reciprocal axes of the conventional cell.", "The remaining notes are on the crystal's structure and ground state.", "In a wide-gap oxide of Ti, V, Nb, Ta, Mo or W, the gap in r²SCAN is typically 0 to 15% below the measured edge of absorption, by our tests."], "caution": "Some of these results are doubtful; see the notes after them.", "values": {"electron_mass_mₑ": 12, "electron_masses_by_direction_mₑ": {"in the ab plane": 8.7, "along c": 41}, "electron_density_of_states_mass_mₑ": 17, "effective_density_of_conduction_states_at_300_K_per_cm3": 1.7e+21, "conduction_bottom_at": "near k = (0.31, 0.34, 0.14)", "distance_to_the_next_conduction_band_eV": 0.08, "hole_mass_mₑ": 8.8, "hole_masses_by_direction_mₑ": {"in the ab plane": 7.5, "along c": 14}, "hole_density_of_states_mass_mₑ": 21, "effective_density_of_valence_states_at_300_K_per_cm3": 2.4e+21, "valence_top_at": "near k = (0.19, 0.38, 0.1)", "distance_to_the_next_valence_band_eV": 0.01}, "structure": {"cell": {"a": 5.268, "c": 5.83}, "sites": [["K", "1a", 0, 0, 0], ["Ta", "1b", "1/3", "2/3", 0.4484], ["Mo", "1c", "2/3", "1/3", 0.5342], ["O", "3d", 0.3979, 0.003, 0.6817], ["O", "3d", 0.4032, 0.3875, 0.3045]], "relaxed_in": "r²SCAN", "starting_structure": "a calculated one from the Alexandria database"}, "ground_state": {"method": "r²SCAN", "program": "dft", "energy_above_hull_meV_per_atom": 70, "magnetic_order": "none"}, "notes_on_the_results": {"notes": ["The valence band comes within 0.02 eV of its top at a point near k = (0.31, 0.34, 0.14) too."], "on_the_method": {"known_error": "We have no test on bands as narrow as its electrons' and holes', whose masses depend strongly on the functional, and whose real carriers often hop as small polarons."}}, "run_times": {"this_property": ["r²SCAN single point with band energies, 2 runs (9 atoms, 81 k-points): 8 s (bands at 2 k-points) and 24 s (bands at 78 k-points) on 4 vCPUs (Intel Xeon).", "r²SCAN single point with band energies, 3 runs (9 atoms, 81 k-points): from 18 s (bands at 289 k-points) to 19 s (bands at 320 k-points) on 16 vCPUs (Intel Xeon), summing to 55 s.", "BoltzTraP2, band interpolation and Boltzmann transport (9 atoms, 8 bands, 335 irreducible k-points): 9 s on 4 vCPUs (AMD EPYC).", "Together these used 17 vCPU-minutes."]}}